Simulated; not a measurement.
{"material": "amorphous SrO on GaP", "family": "amorphous insulators on silicon, germanium and other cubic channels", "design": {"channel": "GaP", "host": "Sr", "guest": null, "share": 0.1, "nitrogen": 0}, "what": "one periodic stack of amorphous SrO and GaP(001), with two interfaces", "formula": "Ga48Sr58O70P40", "method": "A stack is periodic, with two abrupt interfaces on GaP(001), and has no native oxide, interlayer, hydrogen or fixed charge. Both of the channel's faces end in Ga. The insulator has just enough extra anions to take the electrons of the faces' cut bonds. The insulator was melted and quenched between the faces by the learned potential PET-MAD, with every mass set to 25 u, under restraints that keep the channel whole, its back bonds free of anions, the anions apart and the film unpolarised. Then r²SCAN relaxed it for up to about eight steps at one k-point, with the channel's inner planes held, and lined up the two sides by the potentials at their atoms. The insulator's edges are medians over 6 cells of the glass alone, which PET-MAD quenched and r²SCAN relaxed. They are from PBE0 with 1/ε∞ of exact exchange, in one snapshot of PET-MAD's zero-point and 300 K vibrations. The channel's edges are HSE06's at r²SCAN's lattice, with the valence edge raised as spin–orbit coupling raises r²SCAN's. The code is our DFT code, but for the channel's lattice and spin–orbit shift and the glass's ε∞, which are VASP's.", "check_against_measurements": {"summary": "This method failed its check, against internal photoemission from one group on 12 channels and photoemission from seven groups on silicon. Between channels, a change in the insulator's conduction edge over the channel's valence edge was 0.68 eV off (root mean square), where 0.5 was allowed and predicting no change gives 0.70. A change of insulator was 0.69 eV off for electrons, against 0.64, and 0.87 for holes, against 0.92. Without silica, both were about twice as far off as predicting no change. Against internal photoemission, the conduction edges of insulators other than silica lay 0.5 eV too low on silicon, on average, and 0.5 eV too high on germanium. Barriers for holes were 0.7 eV too high on average, and Al₂O₃'s and HfO₂'s on silicon 0.9 to 2.3 eV too high. Nine of the alloy channels weren't compared, SiGe among them. The channel's gap, which the barrier for electrons subtracts, is unchecked, as are the density, the permittivity and the bonds.", "properties": {}}, "caveats": ["The potential feels no long-range field, and it sets where the ions near the interface end up, and so the interface's dipole. Melting eight pairs again in r²SCAN moved their mean barriers by up to 0.7 eV, and the standard errors leave that out.", "A stack has a gap if r²SCAN gives it over 0.3 eV at its one k-point. The others are averaged in, and the mean is unsound if they are the majority.", "By our own rule, a cell is partly crystallised if its cations' strongest Bragg peak is over half a perfect crystal's. Glassy ones have 0.15 to 0.4 of it, and some lie between.", "The hybrid's gaps of these glasses can miss those of real films by about 2 eV either way. Silica's is 9.9 eV against a measured 8.9 (Afanas'ev and Stesmans, 2000)."], "this_stack": {"electron_barrier_ev": 0.466, "hole_barrier_ev": 1.422, "r2scan_gap_at_one_k_point_ev": 2.232}, "mean_of_all_stacks": {"electron_barrier_ev": 0.47, "hole_barrier_ev": 1.418, "percent_with_a_gap": 100.0}, "partly_crystallised": false, "strongest_bragg_peak_of_the_cations": 0.27, "mean_atom_of_the_channel_faces": {"bonds_to_insulator_anions": 2.0, "bonds_to_insulator_cations": 0.0, "bonds_along_the_face": 0.0, "share_with_under_four_bonds": 0.0}, "largest_force_left_ev_angstrom": 0.152, "quench_ps": 13.8, "structure_from_learned_potential": {"lattice_angstrom": [[10.9, 0.0, 0.0], [0.0, 10.9, 0.0], [0.0, 0.0, 37.393]], "sites_fractional": [["Ga", 0.0648, 0.038, 0.3697], ["Ga", 0.2755, 0.2675, 0.3622], ["Ga", 0.9986, 0.5009, 0.3625], ["Ga", 0.2972, 0.7881, 0.3707], ["Ga", 0.5149, 0.0128, 0.3606], ["Ga", 0.743, 0.2373, 0.3602], ["Ga", 0.4936, 0.4893, 0.3616], ["Ga", 0.7173, 0.7049, 0.3718], ["P", 0.1274, 0.3772, 0.3281], ["P", 0.383, 0.1317, 0.3257], ["P", 0.1428, 0.8817, 0.3321], ["P", 0.3747, 0.6327, 0.3303], ["P", 0.6259, 0.372, 0.3261], ["P", 0.8902, 0.1171, 0.3309], ["P", 0.635, 0.8662, 0.3307], ["P", 0.8687, 0.6264, 0.331], ["Ga", 0.0009, 0.2497, 0.2918], ["Ga", 0.254, 0.0033, 0.2914], ["Ga", 0.0042, 0.7564, 0.294], ["Ga", 0.2516, 0.5071, 0.2921], ["Ga", 0.5032, 0.2529, 0.2894], ["Ga", 0.756, 0.996, 0.2931], ["Ga", 0.5025, 0.7521, 0.2925], ["Ga", 0.7511, 0.5005, 0.2913], ["P", 0.125, 0.125, 0.2551], ["P", 0.375, 0.375, 0.2551], ["P", 0.125, 0.625, 0.2551], ["P", 0.375, 0.875, 0.2551], ["P", 0.625, 0.125, 0.2551], ["P", 0.875, 0.375, 0.2551], ["P", 0.625, 0.625, 0.2551], ["P", 0.875, 0.875, 0.2551], ["Ga", 0.0, 0.0, 0.2186], ["Ga", 0.25, 0.25, 0.2186], ["Ga", 0.0, 0.5, 0.2186], ["Ga", 0.25, 0.75, 0.2186], ["Ga", 0.5, 0.0, 0.2186], ["Ga", 0.75, 0.25, 0.2186], ["Ga", 0.5, 0.5, 0.2186], ["Ga", 0.75, 0.75, 0.2186], ["P", 0.125, 0.375, 0.1822], ["P", 0.375, 0.125, 0.1822], ["P", 0.125, 0.875, 0.1822], ["P", 0.375, 0.625, 0.1822], ["P", 0.625, 0.375, 0.1822], ["P", 0.875, 0.125, 0.1822], ["P", 0.625, 0.875, 0.1822], ["P", 0.875, 0.625, 0.1822], ["Ga", 0.0, 0.25, 0.1457], ["Ga", 0.25, 0.0, 0.1457], ["Ga", 0.0, 0.75, 0.1457], ["Ga", 0.25, 0.5, 0.1457], ["Ga", 0.5, 0.25, 0.1457], ["Ga", 0.75, 0.0, 0.1457], ["Ga", 0.5, 0.75, 0.1457], ["Ga", 0.75, 0.5, 0.1457], ["P", 0.125, 0.125, 0.1093], ["P", 0.375, 0.375, 0.1093], ["P", 0.125, 0.625, 0.1093], ["P", 0.375, 0.875, 0.1093], ["P", 0.625, 0.125, 0.1093], ["P", 0.875, 0.375, 0.1093], ["P", 0.625, 0.625, 0.1093], ["P", 0.875, 0.875, 0.1093], ["Ga", 0.9987, 0.0004, 0.0725], ["Ga", 0.2491, 0.2515, 0.0725], ["Ga", 0.9999, 0.5009, 0.0696], ["Ga", 0.247, 0.745, 0.0719], ["Ga", 0.5, 0.9997, 0.075], ["Ga", 0.7546, 0.2537, 0.0721], ["Ga", 0.4998, 0.5, 0.0727], ["Ga", 0.7473, 0.7534, 0.0733], ["P", 0.1321, 0.3698, 0.0309], ["P", 0.3782, 0.12, 0.0388], ["P", 0.1138, 0.8655, 0.0352], ["P", 0.3722, 0.6185, 0.0345], ["P", 0.6312, 0.3825, 0.0356], ["P", 0.8797, 0.1301, 0.0346], ["P", 0.6204, 0.8811, 0.0378], ["P", 0.8623, 0.635, 0.0331], ["Ga", 0.0384, 0.2085, 0.9957], ["Ga", 0.2551, 0.9873, 0.0058], ["Ga", 0.9452, 0.7925, 0.9964], ["Ga", 0.2948, 0.4599, 0.9951], ["Ga", 0.5146, 0.2376, 0.0054], ["Ga", 0.7354, 0.0148, 0.0022], ["Ga", 0.492, 0.7596, 0.0025], ["Ga", 0.7041, 0.5461, 0.9967], ["O", 0.015, 0.0997, 0.7696], ["O", 0.3518, 0.2742, 0.7266], ["O", 0.3072, 0.2587, 0.5563], ["O", 0.6708, 0.6575, 0.5097], ["Sr", 0.6264, 0.0736, 0.5033], ["Sr", 0.0876, 0.9025, 0.6539], ["O", 0.1709, 0.1631, 0.3896], ["Sr", 0.8464, 0.4742, 0.6933], ["Sr", 0.2253, 0.7491, 0.9444], ["O", 0.7952, 0.1136, 0.4598], ["O", 0.2395, 0.8074, 0.8025], ["O", 0.738, 0.186, 0.6132], ["O", 0.6234, 0.1287, 0.9773], ["Sr", 0.0121, 0.4974, 0.951], ["Sr", 0.9686, 0.9297, 0.9191], ["Sr", 0.4514, 0.9323, 0.6163], ["Sr", 0.8168, 0.755, 0.6522], ["Sr", 0.0172, 0.2924, 0.4283], ["Sr", 0.1673, 0.7921, 0.557], ["Sr", 0.1875, 0.3611, 0.6828], ["Sr", 0.4042, 0.5975, 0.5291], ["O", 0.6172, 0.3239, 0.8928], ["Sr", 0.9473, 0.0309, 0.5025], ["Sr", 0.6562, 0.2719, 0.4386], ["Sr", 0.0181, 0.5832, 0.6099], ["O", 0.2339, 0.939, 0.6036], ["O", 0.1089, 0.3744, 0.6202], ["O", 0.5505, 0.452, 0.7836], ["Sr", 0.3802, 0.303, 0.4932], ["O", 0.8126, 0.5154, 0.6331], ["Sr", 0.8409, 0.0057, 0.5894], ["Sr", 0.4651, 0.4611, 0.7199], ["O", 0.2859, 0.5737, 0.7393], ["Sr", 0.5379, 0.2303, 0.5875], ["O", 0.7427, 0.2803, 0.7157], ["Sr", 0.6024, 0.8167, 0.5519], ["O", 0.3998, 0.0849, 0.4766], ["O", 0.0499, 0.673, 0.6703], ["O", 0.1906, 0.9275, 0.9084], ["Sr", 0.0755, 0.5399, 0.763], ["O", 0.776, 0.7677, 0.414], ["O", 0.0217, 0.9756, 0.4136], ["Sr", 0.724, 0.8681, 0.7346], ["O", 0.7177, 0.6493, 0.7082], ["O", 0.627, 0.7866, 0.616], ["Sr", 0.0999, 0.3867, 0.5341], ["O", 0.023, 0.3686, 0.7257], ["O", 0.8943, 0.7816, 0.7788], ["O", 0.3893, 0.5196, 0.6594], ["O", 0.597, 0.661, 0.9747], ["O", 0.3829, 0.8093, 0.5366], ["O", 0.0402, 0.5175, 0.4081], ["O", 0.5288, 0.0306, 0.5614], ["Sr", 0.8643, 0.2857, 0.7702], ["Sr", 0.9652, 0.1418, 0.7055], ["O", 0.0391, 0.8225, 0.4956], ["Sr", 0.2224, 0.2399, 0.779], ["O", 0.9846, 0.2659, 0.9522], ["O", 0.715, 0.1845, 0.812], ["O", 0.9602, 0.8008, 0.5952], ["Sr", 0.5543, 0.2044, 0.7621], ["Sr", 0.6656, 0.127, 0.6724], ["O", 0.1533, 0.0907, 0.979], ["O", 0.9927, 0.1486, 0.5607], ["O", 0.4118, 0.342, 0.9796], ["O", 0.7829, 0.4859, 0.9575], ["Sr", 0.3354, 0.0254, 0.5353], ["Sr", 0.0853, 0.8829, 0.7603], ["O", 0.0275, 0.1705, 0.8635], ["Sr", 0.3157, 0.4422, 0.6009], ["Sr", 0.4063, 0.9052, 0.7624], ["O", 0.8525, 0.8739, 0.8693], ["Sr", 0.0169, 0.7541, 0.4331], ["O", 0.3841, 0.101, 0.8013], ["Sr", 0.5217, 0.1596, 0.8527], ["Sr", 0.8972, 0.0527, 0.8277], ["O", 0.1911, 0.4422, 0.8093], ["Sr", 0.5875, 0.6638, 0.4513], ["Sr", 0.3577, 0.5951, 0.7983], ["O", 0.9088, 0.4874, 0.5504], ["Sr", 0.1698, 0.1587, 0.6028], ["Sr", 0.8806, 0.7211, 0.5318], ["O", 0.4317, 0.5228, 0.4695], ["O", 0.36, 0.1945, 0.8999], ["Sr", 0.9231, 0.687, 0.8384], ["O", 0.4081, 0.9127, 0.3869], ["O", 0.6066, 0.2892, 0.5011], ["O", 0.8893, 0.4741, 0.8035], ["O", 0.3718, 0.8729, 0.9801], ["Sr", 0.6946, 0.457, 0.533], ["O", 0.2055, 0.5747, 0.5615], ["O", 0.5996, 0.5903, 0.3884], ["Sr", 0.7701, 0.6527, 0.9146], ["O", 0.3772, 0.3843, 0.3855], ["Sr", 0.2612, 0.5189, 0.4306], ["O", 0.8398, 0.9133, 0.9753], ["O", 0.5523, 0.0203, 0.7231], ["O", 0.2463, 0.5196, 0.951], ["O", 0.822, 0.3125, 0.3972], ["Sr", 0.2609, 0.6837, 0.6871], ["Sr", 0.0332, 0.3907, 0.8509], ["O", 0.5726, 0.7856, 0.7822], ["O", 0.6279, 0.1215, 0.384], ["Sr", 0.5932, 0.5728, 0.6302], ["Sr", 0.4254, 0.3878, 0.9182], ["O", 0.2339, 0.7486, 0.4145], ["O", 0.7831, 0.932, 0.5315], ["O", 0.9562, 0.5442, 0.891], ["O", 0.5256, 0.4771, 0.5757], ["O", 0.005, 0.7342, 0.9536], ["Sr", 0.3423, 0.0873, 0.6922], ["Sr", 0.7975, 0.9898, 0.4091], ["Sr", 0.8893, 0.3293, 0.5998], ["Sr", 0.759, 0.2801, 0.9398], ["Sr", 0.275, 0.9881, 0.4337], ["Sr", 0.2835, 0.9565, 0.849], ["O", 0.4613, 0.1331, 0.6406], ["O", 0.8576, 0.9606, 0.6803], ["Sr", 0.4462, 0.023, 0.9327], ["Sr", 0.1547, 0.1591, 0.9154], ["Sr", 0.6406, 0.8385, 0.842], ["O", 0.7013, 0.6348, 0.8536], ["Sr", 0.7071, 0.6138, 0.774], ["O", 0.2399, 0.8919, 0.7097], ["O", 0.1355, 0.1373, 0.6682], ["O", 0.4934, 0.9527, 0.8756], ["Sr", 0.6897, 0.4202, 0.8387], ["O", 0.1638, 0.3599, 0.4717]]}, "structure_after_r2scan": {"lattice_angstrom": [[10.9, 0.0, 0.0], [0.0, 10.9, 0.0], [0.0, 0.0, 37.393]], "sites_fractional": [["Ga", 0.059, 0.0348, 0.3683], ["Ga", 0.2661, 0.2668, 0.3615], ["Ga", 0.9512, 0.4687, 0.3696], ["Ga", 0.2955, 0.7867, 0.37], ["Ga", 0.5134, 0.0153, 0.3607], ["Ga", 0.7442, 0.2383, 0.3557], ["Ga", 0.4874, 0.4862, 0.3619], ["Ga", 0.7121, 0.6996, 0.3724], ["P", 0.1159, 0.3814, 0.3304], ["P", 0.3797, 0.1316, 0.3258], ["P", 0.1413, 0.8802, 0.3313], ["P", 0.3733, 0.6315, 0.3299], ["P", 0.6202, 0.3729, 0.3248], ["P", 0.8899, 0.1138, 0.3291], ["P", 0.6323, 0.8663, 0.3311], ["P", 0.8643, 0.62, 0.3323], ["Ga", 0.0035, 0.2517, 0.292], ["Ga", 0.2528, 0.0019, 0.2912], ["Ga", 0.001, 0.7514, 0.295], ["Ga", 0.2453, 0.5036, 0.2933], ["Ga", 0.4999, 0.2503, 0.2889], ["Ga", 0.753, 0.9931, 0.2928], ["Ga", 0.5016, 0.7513, 0.2924], ["Ga", 0.7501, 0.5013, 0.2913], ["P", 0.125, 0.125, 0.2551], ["P", 0.375, 0.375, 0.2551], ["P", 0.125, 0.625, 0.2551], ["P", 0.375, 0.875, 0.2551], ["P", 0.625, 0.125, 0.2551], ["P", 0.875, 0.375, 0.2551], ["P", 0.625, 0.625, 0.2551], ["P", 0.875, 0.875, 0.2551], ["Ga", 0.0, 0.0, 0.2186], ["Ga", 0.25, 0.25, 0.2186], ["Ga", 0.0, 0.5, 0.2186], ["Ga", 0.25, 0.75, 0.2186], ["Ga", 0.5, 0.0, 0.2186], ["Ga", 0.75, 0.25, 0.2186], ["Ga", 0.5, 0.5, 0.2186], ["Ga", 0.75, 0.75, 0.2186], ["P", 0.125, 0.375, 0.1822], ["P", 0.375, 0.125, 0.1822], ["P", 0.125, 0.875, 0.1822], ["P", 0.375, 0.625, 0.1822], ["P", 0.625, 0.375, 0.1822], ["P", 0.875, 0.125, 0.1822], ["P", 0.625, 0.875, 0.1822], ["P", 0.875, 0.625, 0.1822], ["Ga", 0.0, 0.25, 0.1457], ["Ga", 0.25, 0.0, 0.1457], ["Ga", 0.0, 0.75, 0.1457], ["Ga", 0.25, 0.5, 0.1457], ["Ga", 0.5, 0.25, 0.1457], ["Ga", 0.75, 0.0, 0.1457], ["Ga", 0.5, 0.75, 0.1457], ["Ga", 0.75, 0.5, 0.1457], ["P", 0.125, 0.125, 0.1093], ["P", 0.375, 0.375, 0.1093], ["P", 0.125, 0.625, 0.1093], ["P", 0.375, 0.875, 0.1093], ["P", 0.625, 0.125, 0.1093], ["P", 0.875, 0.375, 0.1093], ["P", 0.625, 0.625, 0.1093], ["P", 0.875, 0.875, 0.1093], ["Ga", 0.9988, 0.9994, 0.0722], ["Ga", 0.25, 0.2511, 0.0723], ["Ga", 1.0, 0.501, 0.0693], ["Ga", 0.2459, 0.7448, 0.0714], ["Ga", 0.5007, 0.9991, 0.0748], ["Ga", 0.755, 0.2534, 0.0722], ["Ga", 0.4986, 0.5005, 0.0727], ["Ga", 0.7475, 0.7527, 0.0728], ["P", 0.1327, 0.3699, 0.0315], ["P", 0.3799, 0.1206, 0.0386], ["P", 0.1118, 0.8638, 0.0345], ["P", 0.3716, 0.6184, 0.0342], ["P", 0.6294, 0.3817, 0.0365], ["P", 0.8804, 0.1299, 0.0349], ["P", 0.6207, 0.8807, 0.0372], ["P", 0.8612, 0.6327, 0.0327], ["Ga", 0.0402, 0.2087, 0.996], ["Ga", 0.2562, 0.9868, 0.0061], ["Ga", 0.9398, 0.791, 0.9949], ["Ga", 0.2926, 0.4601, 0.9943], ["Ga", 0.5155, 0.2392, 0.0042], ["Ga", 0.7354, 0.0168, 0.0016], ["Ga", 0.4922, 0.7585, 0.0016], ["Ga", 0.7024, 0.5391, 0.9964], ["O", 0.9806, 0.0795, 0.7701], ["O", 0.3181, 0.2498, 0.7244], ["O", 0.2833, 0.2478, 0.5537], ["O", 0.6426, 0.6582, 0.5071], ["Sr", 0.6118, 0.0815, 0.4972], ["Sr", 0.0571, 0.8936, 0.6515], ["O", 0.1659, 0.1569, 0.3885], ["Sr", 0.7928, 0.4425, 0.688], ["Sr", 0.2145, 0.7505, 0.9458], ["O", 0.8127, 0.1464, 0.4525], ["O", 0.2264, 0.7794, 0.8019], ["O", 0.7146, 0.1762, 0.6112], ["O", 0.6236, 0.1294, 0.9765], ["Sr", 0.0031, 0.4926, 0.9489], ["Sr", 0.9426, 0.9096, 0.9134], ["Sr", 0.4158, 0.9142, 0.6083], ["Sr", 0.794, 0.7393, 0.6452], ["Sr", 0.0057, 0.2704, 0.4296], ["Sr", 0.1386, 0.7881, 0.5549], ["Sr", 0.1486, 0.3469, 0.6806], ["Sr", 0.3791, 0.5989, 0.5286], ["O", 0.5965, 0.3061, 0.8913], ["Sr", 0.9377, 0.0322, 0.4991], ["Sr", 0.6652, 0.2998, 0.4333], ["Sr", 0.9908, 0.5733, 0.604], ["O", 0.1969, 0.9327, 0.6015], ["O", 0.0785, 0.3645, 0.6164], ["O", 0.5086, 0.4395, 0.7814], ["Sr", 0.3662, 0.3014, 0.4901], ["O", 0.7813, 0.5069, 0.6282], ["Sr", 0.8145, 0.0012, 0.5831], ["Sr", 0.4278, 0.4388, 0.717], ["O", 0.2383, 0.5435, 0.7356], ["Sr", 0.5118, 0.2214, 0.587], ["O", 0.6946, 0.2538, 0.7139], ["Sr", 0.5864, 0.8196, 0.5482], ["O", 0.3901, 0.077, 0.4744], ["O", 0.0285, 0.6745, 0.6606], ["O", 0.1629, 0.9141, 0.906], ["Sr", 0.0253, 0.5174, 0.7601], ["O", 0.7657, 0.7681, 0.4141], ["O", 0.0125, 0.9723, 0.4118], ["Sr", 0.6915, 0.8439, 0.7269], ["O", 0.6741, 0.6239, 0.7037], ["O", 0.5982, 0.7791, 0.6123], ["Sr", 0.0774, 0.3754, 0.5308], ["O", 0.9719, 0.3492, 0.7202], ["O", 0.8955, 0.715, 0.7719], ["O", 0.3576, 0.5034, 0.6569], ["O", 0.5975, 0.6573, 0.9747], ["O", 0.3628, 0.8094, 0.5429], ["O", 0.0169, 0.5124, 0.4121], ["O", 0.516, 0.0344, 0.5545], ["Sr", 0.8244, 0.2625, 0.7669], ["Sr", 0.9345, 0.1201, 0.7039], ["O", 0.0273, 0.8244, 0.4933], ["Sr", 0.1907, 0.2136, 0.7764], ["O", 0.9842, 0.265, 0.9531], ["O", 0.6768, 0.1667, 0.8094], ["O", 0.9208, 0.7909, 0.5871], ["Sr", 0.5211, 0.1785, 0.7575], ["Sr", 0.6352, 0.0991, 0.6682], ["O", 0.1575, 0.0926, 0.9797], ["O", 0.9672, 0.1457, 0.5568], ["O", 0.4102, 0.3427, 0.979], ["O", 0.773, 0.4694, 0.9575], ["Sr", 0.3169, 0.0255, 0.5317], ["Sr", 0.0637, 0.8562, 0.7608], ["O", 0.9647, 0.1485, 0.8722], ["Sr", 0.2854, 0.4313, 0.5981], ["Sr", 0.3838, 0.8817, 0.7609], ["O", 0.8246, 0.8506, 0.8633], ["Sr", 0.0073, 0.7473, 0.4307], ["O", 0.3522, 0.0748, 0.8], ["Sr", 0.4906, 0.1433, 0.8502], ["Sr", 0.8577, 0.0404, 0.8277], ["O", 0.147, 0.41, 0.8073], ["Sr", 0.5565, 0.6706, 0.4495], ["Sr", 0.3093, 0.5589, 0.7956], ["O", 0.8844, 0.4807, 0.5451], ["Sr", 0.1405, 0.15, 0.6], ["Sr", 0.8594, 0.7178, 0.5251], ["O", 0.4049, 0.5275, 0.4687], ["O", 0.3375, 0.1855, 0.8991], ["Sr", 0.8883, 0.6561, 0.8354], ["O", 0.4074, 0.9116, 0.3867], ["O", 0.5945, 0.2966, 0.4918], ["O", 0.8469, 0.4427, 0.8029], ["O", 0.3709, 0.8735, 0.9796], ["Sr", 0.6679, 0.4573, 0.5302], ["O", 0.1787, 0.5669, 0.5583], ["O", 0.5967, 0.5812, 0.3894], ["Sr", 0.7422, 0.625, 0.9126], ["O", 0.3714, 0.381, 0.385], ["Sr", 0.24, 0.5104, 0.4282], ["O", 0.8383, 0.9149, 0.9747], ["O", 0.5197, 0.996, 0.7189], ["O", 0.2398, 0.5208, 0.9509], ["O", 0.8388, 0.3425, 0.3857], ["Sr", 0.229, 0.6677, 0.6848], ["Sr", 0.9904, 0.3615, 0.8497], ["O", 0.5692, 0.7815, 0.7792], ["O", 0.6317, 0.1304, 0.3827], ["Sr", 0.5601, 0.5665, 0.6278], ["Sr", 0.408, 0.3781, 0.9166], ["O", 0.2287, 0.7453, 0.4129], ["O", 0.7642, 0.9343, 0.5226], ["O", 0.9269, 0.5211, 0.8893], ["O", 0.496, 0.4664, 0.5728], ["O", 0.9951, 0.7257, 0.9528], ["Sr", 0.3116, 0.0664, 0.6882], ["Sr", 0.7908, 0.9888, 0.4081], ["Sr", 0.862, 0.3215, 0.595], ["Sr", 0.7622, 0.2672, 0.9333], ["Sr", 0.2621, 0.9853, 0.4312], ["Sr", 0.2673, 0.9273, 0.8485], ["O", 0.4328, 0.1102, 0.6365], ["O", 0.8259, 0.9433, 0.6771], ["Sr", 0.4426, 0.0274, 0.9329], ["Sr", 0.1329, 0.1404, 0.9152], ["Sr", 0.611, 0.8166, 0.8412], ["O", 0.6684, 0.6119, 0.8524], ["Sr", 0.6757, 0.5933, 0.7697], ["O", 0.2083, 0.8746, 0.7097], ["O", 0.1034, 0.1255, 0.666], ["O", 0.4732, 0.9404, 0.8761], ["Sr", 0.6495, 0.4008, 0.8348], ["O", 0.1531, 0.3418, 0.4701]]}, "definitions": "The barrier for holes is the channel's valence edge less the insulator's, and that for electrons is the insulator's conduction edge less the channel's. By our own rule, the glass's valence edge passes over one filled level for every 20 anions, which in oxides usually puts it 0.2 to 0.7 eV under the highest, and with nitrogen can put it further. Its conduction edge passes over up to as many empty levels that are spread over fewer than ten atoms.", "run_times": ["r²SCAN and HSE06 on the channel's crystal in our DFT code (8 atoms): 15 s on 16 vCPUs (AMD EPYC).", "melt, quench and vibrations of the glass with PET-MAD, 6 runs (100 atoms): 852 to 1,405 s each on 4 vCPUs (AMD EPYC, Intel Xeon).", "r²SCAN relaxation of the glass in our DFT code, 6 runs (100 atoms): 129 to 1,080 s each on 16 vCPUs (AMD EPYC, Intel Xeon).", "levels of the glass in our DFT code, once with HSE06 and twice with dielectric-dependent PBE0, 6 runs (100 atoms): 289 to 394 s each on 16 vCPUs (AMD EPYC, Intel Xeon).", "melt and quench of the insulator on the channel with PET-MAD, 10 runs (216 atoms): 408 to 1,104 s each on 16 vCPUs (AMD EPYC, Intel Xeon).", "r²SCAN relaxation of the stack in our DFT code, 10 runs (216 atoms): 193 to 566 s each on 16 vCPUs (AMD EPYC, Intel Xeon)."]}